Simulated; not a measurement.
{"formula": "Pd2Ge", "space_group": "P-62m", "property": "relaxed structure and ground state", "method": {"name": "SCAN", "program": "VASP 6.6.1", "in_general": "The crystal is relaxed with density functional theory in VASP, a plane-wave PAW code, using SCAN, a meta-GGA functional, with spin. DFT starts from a learned potential's guess (PET-MAD or PET-OMat) where that lies near the starting structure, and from the starting structure too where the guess goes far. A few collinear magnetic orders are tried wherever a moment survives, and the relaxation keeps the starting symmetry unless such an order lowers it. All this is at 0 K, for perfectly ordered crystals, without zero-point energy, spin–orbit coupling, a Hubbard U or long-range dispersion forces. VASP gives the energies, forces and stresses, and our own optimiser moves the atoms and the cell, with the stress corrected for the finite cutoff."}, "values": {"volume_Å3_per_atom": 14.81, "density_g_per_cm3": 10.67, "formation_energy_eV_per_atom": -0.593, "band_gap_eV": 0.0, "magnetic_order": "none"}, "structure": {"cell": {"a": 6.611, "c": 3.522}, "sites": [["Pd", "3f", 0.394, 0, 0], ["Pd", "3g", 0.7336, 0, 0.5], ["Ge", "1a", 0, 0, 0], ["Ge", "2d", "1/3", "2/3", 0.5]], "relaxed_in": "SCAN", "starting_structure": "a calculated one from the Materials Project", "before_relaxation": {"space_group": "P-62m", "cell": {"a": 6.693, "c": 3.498}, "sites": [["Pd", "3f", 0.3936, 0, 0], ["Pd", "3g", 0.7334, 0, 0.5], ["Ge", "1a", 0, 0, 0], ["Ge", "2d", "1/3", "2/3", 0.5]]}}, "notes_on_the_results": {"notes": ["Relaxed Pd₂Ge: space group P-62m, 9 atoms in the primitive cell, 14.81 Å³ per atom, 10.67 g/cm³", "Neighbours: Pd1 has 5 Ge (1 at 2.60 and 4 at 2.69 Å) and 6 Pd (2 at 2.85 and 4 at 2.90 Å). Pd2 has 4 Ge (2 at 2.45 and 2 at 2.49 Å) and 8 Pd (2 at 2.85, 4 at 2.90 and 2 at 3.05 Å). Ge1 has 9 Pd (6 at 2.49 and 3 at 2.60 Å) [tricapped trigonal prism]. Ge2 has 9 Pd (3 at 2.45 and 6 at 2.69 Å). The shortest Ge–Ge distance is 3.52 Å.", "Formation energy: −0.593 eV per atom, from fcc Pd (space group Fm-3m, ferromagnetic in SCAN, unlike the real metal) and Ge (space group Fd-3m).", "Magnetism: no moments. No lower state came from starting with parallel spins.", "Band gap (SCAN): none, so it is a metal. Its electrons could fill whole bands, but these overlap the next by at least 1.88 eV. The density of states at the Fermi level, averaged over about 0.1 eV, is 0.21 per eV per atom."]}, "run_times": {"this_calculation": ["VASP, SCAN single point, 4 runs (9 atoms): from 2.4 min (225 k-points, light settings) to 6.4 min (396 k-points) on 4 vCPUs, summing to 19 min.", "The learned potential PET-OMat, finite-difference Hessian to precondition DFT's relaxation, 2 runs (9 atoms): 7 to 15 s each on 4 vCPUs.", "VASP, SCAN relaxation, 2 runs (9 atoms, 3 steps): 6.6 min (396 k-points) and 12 min (225 k-points) on 16 vCPUs.", "VASP, SCAN single point with band energies (9 atoms, 396 k-points, bands at 98 k-points): 4.7 min on 16 vCPUs (Intel Xeon).", "Together these used 7.5 vCPU-hours."]}}